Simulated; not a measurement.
{"formula": "CaIrGa3", "space_group": "I4mm", "property": "plasma frequency and Fermi velocity", "method": {"name": "r²SCAN", "program": "The DFT code and BoltzTraP2 26.3.1", "known_error": "In our tests on 28 metals, its plasma frequencies missed the measured ones by 13% in the median and were mostly too high, most of all in the magnets Fe and FeSn, at 1.7 and 2.6 times the measured."}, "notes": ["BoltzTraP2 interpolated the bands from 444 irreducible k-points. The sums over the Fermi surface are at 300 K, without spin–orbit coupling. The plasma frequency is Drude's, unscreened. All electrons are taken to have one mean free path λ, which isn't calculated. Correlations that make electrons heavier are left out."], "values": {"plasma_frequency_eV": 5.68, "rms_fermi_velocity_1e5_m_per_s": 7.15, "resistivity_times_mean_free_path_1e-16_ohm_m2": 11.5, "lowest_plasma_frequency_eV": 5.17, "highest_plasma_frequency_eV": 5.91, "resistivity_times_mean_free_path_along_best_axis_1e-16_ohm_m2": 10.6, "resistivity_times_mean_free_path_along_worst_axis_1e-16_ohm_m2": 13.6}, "structure": {"cell": {"a": 4.247, "c": 10.659}, "sites": [["Ca", "2a", 0, 0, 0], ["Ir", "2a", 0, 0, 0.3738], ["Ga", "2a", 0, 0, 0.6002], ["Ga", "4b", 0, 0.5, 0.2539]], "relaxed_in": "r²SCAN", "starting_structure": "a calculated one from the Alexandria database"}, "ground_state": {"method": "r²SCAN", "program": "dft", "energy_above_hull_meV_per_atom": 88, "magnetic_order": "none"}, "notes_on_the_results": {"notes": ["The plasma frequency is 5.91 eV in the ab plane and 5.17 along c, with a root mean square of 5.68. On their own k-mesh, these sums have 0.46 states per eV and atom at the Fermi level.", "The resistivity times λ is 10.6 × 10⁻¹⁶ Ω m² in the ab plane and 13.6 along c, with a harmonic mean of 11.5."]}, "run_times": {"this_property": ["r²SCAN single point with band energies, 5 runs (5 atoms, 512 k-points): from 11 s (bands at 89 k-points) to 19 s (bands at 320 k-points) on 4 vCPUs, summing to 82 s.", "BoltzTraP2, band interpolation and Boltzmann transport, 3 runs (5 atoms): from 10 s (4 bands, 89 irreducible k-points) to 12 s (5 bands, 444 irreducible k-points) on 4 vCPUs, summing to 33 s.", "Together these used 7.7 vCPU-minutes."]}}